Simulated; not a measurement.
{"formula": "Hf2TiPd4As4", "space_group": "Pm", "property": "Seebeck coefficient against doping and temperature", "of": {"carriers": "holes"}, "method": {"name": "Boltzmann equation at a constant relaxation time, on HSE06's bands with spin–orbit coupling, as our own script fitted them to its levels and r²SCAN's", "program": "The DFT code and BoltzTraP2 26.3.1", "known_error": "In our tests on five undoped semimetals at 300 K, it had the wrong sign in two, and missed the measured coefficients by 8 to 79 μV/K, while it gave another, Fe₂VAl, a false gap of about 1 eV. In later tests with the DFT code on ScAs and WSi₂, whose bands overlap by over 1 eV, it had the right signs, and missed their small coefficients by up to 7 μV/K. Our only test on a doped crystal whose bands overlap by over 0.1 eV in r²SCAN was Cu₃SbSe₄, which is really a semiconductor, and there it missed measured coefficients by up to 370 μV/K."}, "notes": ["BoltzTraP2 interpolated the bands from 724 k-points that symmetry leaves distinct, and misses further points near the edges by about 2 meV.", "Each mass is that of one parabolic band with as many holes and the same conductivity or Seebeck coefficient. Those are of the holes alone, and count the undoped crystal's own among them.", "The values without an axis are for grains of all orientations side by side. In so low a symmetry the axes are the conductivity's principal ones, which are found anew at each doping and temperature.", "While one sign of carrier conducts, the coefficient depends on how the relaxation time changes with energy, and not on its length. The second set of values has scattering in proportion to the density of states, which in doped crystals missed measurements by more, nearly always falling short, and sometimes had the wrong sign. Among undoped semimetals it had the measured sign in CoSi, NbP, NbAs, TaAs and ScAs, but on r²SCAN's bands not in Fe₂VAl.", "Doping only moves the Fermi level in the static crystal's bands, which is crude at 10²¹ per cm³. Phonon drag and polarons are left out, and whether the crystal can be so doped or so heated isn't calculated."], "caution": "Some of these results are doubtful; see the notes after them.", "structure": {"cell": {"a": 6.489, "b": 3.863, "c": 7.662, "beta": 90.76}, "sites": [["Hf", "1a", 0, 0, 0], ["Hf", "1b", 0.0871, 0.5, 0.3809], ["Ti", "1a", 0.5042, 0, 0.8724], ["Pd", "1a", 0.3988, 0, 0.259], ["Pd", "1a", 0.9094, 0, 0.6286], ["Pd", "1b", 0.1795, 0.5, 0.7508], ["Pd", "1b", 0.6928, 0.5, 0.1263], ["As", "1a", 0.3289, 0, 0.5752], ["As", "1a", 0.7995, 0, 0.3163], ["As", "1b", 0.2941, 0.5, 0.0612], ["As", "1b", 0.7616, 0.5, 0.8043]], "relaxed_in": "r²SCAN", "starting_structure": "a calculated one from the Open Quantum Materials Database"}, "values": {"net_doping_per_cm3": [1e+18, 1e+19, 1e+20, 1e+21], "seebeck_coefficient_microvolt_per_K": {"300 K": [2, 3, 12, 27], "600 K": [9, 10, 23, 47], "900 K": [14, 15, 25, 60]}, "seebeck_coefficient_with_scattering_by_density_of_states_microvolt_per_K": {"300 K": [13, 13, 9, 2], "600 K": [14, 14, 12, 2], "900 K": [14, 14, 13, 5]}, "seebeck_coefficient_by_axis_microvolt_per_K": {"best conducting": {"300 K": [3, 3, 8, 34], "600 K": [14, 15, 27, 55], "900 K": [24, 25, 35, 65]}, "second": {"300 K": [9, 11, 28, 14], "600 K": [10, 12, 30, 33], "900 K": [8, 10, 22, 54]}, "third": {"300 K": [-15, -16, -15, 25], "600 K": [-12, -12, -6, 40], "900 K": [-11, -10, -4, 46]}}, "conductivity_over_relaxation_time_1e18_per_ohm_m_s": {"300 K": [14, 14, 14, 33], "600 K": [16, 16, 16, 31], "900 K": [19, 19, 19, 30]}, "conductivity_over_relaxation_time_by_axis_1e18_per_ohm_m_s": {"best conducting": {"300 K": [24, 24, 24, 58], "600 K": [26, 26, 27, 55], "900 K": [31, 31, 32, 53]}, "second": {"300 K": [12, 12, 13, 29], "600 K": [15, 15, 15, 27], "900 K": [17, 17, 18, 26]}, "third": {"300 K": [6.1, 6.0, 5.6, 12], "600 K": [7.1, 7.0, 6.9, 11], "900 K": [8.6, 8.6, 8.6, 11]}}, "undoped_seebeck_coefficient_microvolt_per_K": {"300 K": 2, "600 K": 9, "900 K": 14}, "undoped_seebeck_coefficient_with_scattering_by_density_of_states_microvolt_per_K": {"300 K": 13, "600 K": 14, "900 K": 14}, "undoped_seebeck_coefficient_by_axis_microvolt_per_K": {"best conducting": {"300 K": 3, "600 K": 14, "900 K": 23}, "second": {"300 K": 8, "600 K": 10, "900 K": 8}, "third": {"300 K": -15, "600 K": -12, "900 K": -11}}, "undoped_conductivity_over_relaxation_time_1e18_per_ohm_m_s": {"300 K": 14, "600 K": 16, "900 K": 19}, "undoped_conductivity_over_relaxation_time_by_axis_1e18_per_ohm_m_s": {"best conducting": {"300 K": 24, "600 K": 26, "900 K": 31}, "second": {"300 K": 12, "600 K": 15, "900 K": 17}, "third": {"300 K": 6.1, "600 K": 7.1, "900 K": 8.6}}, "undoped_carriers_of_each_sign_per_cm3": {"300 K": 1.1e+20, "600 K": 1.7e+20, "900 K": 2.5e+20}, "fermi_level_below_the_valence_band_top_eV": {"300 K": [0.14, 0.14, 0.17, 0.36], "600 K": [0.14, 0.14, 0.17, 0.35], "900 K": [0.14, 0.14, 0.16, 0.34]}, "conductivity_mass_in_electron_masses": {"300 K": [0.44, 0.45, 0.48, 0.85], "600 K": [0.53, 0.54, 0.56, 0.92], "900 K": [0.67, 0.68, 0.7, 1.0]}, "seebeck_mass_in_electron_masses": {"300 K": [0.59, 0.6, 0.66, 0.92], "600 K": [0.71, 0.72, 0.75, 0.87], "900 K": [0.81, 0.81, 0.82, 0.9]}, "highest_power_factor_over_relaxation_time_1e10_W_per_m_K2_s": {"300 K": 3.7, "600 K": 7.6, "900 K": 11}, "doping_at_that_power_factor_per_cm3": {"300 K": 6e+20, "600 K": 7e+20, "900 K": 1e+21}, "seebeck_coefficient_at_that_power_factor_microvolt_per_K": {"300 K": 38, "600 K": 53, "900 K": 60}, "overlap_of_these_bands_eV": 0.24}, "ground_state": {"method": "r²SCAN", "program": "dft", "energy_above_hull_meV_per_atom": 5, "magnetic_order": "none"}, "notes_on_the_results": {"notes": ["The bands are r²SCAN's, corrected by a fit to HSE06's own levels at 54 k-points. Near the edges the fit misses a point that is left out of it by about 10 meV, on average.", "The bands have an overlap of 0.24 eV, against an overlap of 0.17 eV in r²SCAN with spin–orbit coupling. A narrow gap or an overlap can change much with the method, and these results with it. HSE06 was made self-consistent on a thin k-mesh, which can widen a narrow gap by about 0.05 eV.", "Within 0.3 eV of their top, the valence bands have maxima at a point near k = (0.43, 0, −0.12) (2 valleys). Here k is in the reciprocal axes of the conventional cell. Valleys with a barrier of under 15 meV between them count as one.", "If the real crystal has a gap, even HSE06 may leave it too narrow or closed, since the structure was relaxed without one, which can move the bonds that set it.", "The undoped crystal's own electrons and holes change the coefficient by 10 μV/K or more up to 10²⁰ per cm³ at 300 K, up to 10²⁰ at 600 K and up to 10²¹ at 900 K, and the second set's often at heavier doping and lower temperature too. Those values hang on the overlap, and on giving electrons and holes the same relaxation time.", "The undoped values hang on the overlap, and the coefficient above all on the assumption that electrons and holes have the same relaxation time.", "The highest power factor is sought among the dopings of 10¹⁷ to 10²¹ per cm³ that give the coefficient the carriers' own sign, and leave the Fermi level within 0.5 eV of the overlap. At 900 K it is still rising at one of those limits. At 300, 600 and 900 K its coefficient is under 100 μV/K in size, so the carriers' own conduction of heat would leave a poor thermoelectric.", "The remaining notes are on the crystal's structure and ground state.", "The ground state's bands, in r²SCAN, touch or overlap only slightly, and that functional can close a real gap."]}, "run_times": {"this_property": ["r²SCAN+SOC single point with band energies, 18 runs (11 atoms, 280 k-points): from 63 s (bands at 44 k-points) to 2.8 min (bands at 64 k-points) on 16 vCPUs, summing to 32 min.", "Gaussian-process model of a hybrid's correction to the bands, 4 runs: 3 to 5 s each on 4 vCPUs (AMD EPYC), summing to 16 s.", "HSE06+SOC single point with band energies, 7 runs (11 atoms, 30 k-points, bands at 6 k-points, light settings): 90 s to 3.5 min each on 32 vCPUs, summing to 19 min.", "BoltzTraP2, band interpolation and Boltzmann transport (11 atoms, 18 bands, 724 irreducible k-points): 40 s on 4 vCPUs (AMD EPYC).", "BoltzTraP2, band interpolation and search for valleys (11 atoms, 18 bands, 724 irreducible k-points): 25 s on 4 vCPUs (AMD EPYC).", "Together these used 19 vCPU-hours."]}}